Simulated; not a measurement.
{"formula": "Hf2ZrN4", "space_group": "Cmcm", "property": "Bader charges", "method": {"name": "r²SCAN, with Bader's analysis of the density", "program": "our DFT code", "known_error": "In our tests on over 100 crystals, our DFT code's and VASP's mean charges of an element differed by 0.01 e in the median, and by about 0.3 e at most, in perchlorates, where our DFT code's match a calculation with all the electrons."}, "notes": ["Sites are numbered by element in the order of the structure's list, and are given only where an element's atoms differ by 0.05 e or more.", "A Bader charge is not an oxidation state: in a salt it's usually smaller, and in an alloy it also counts how the atoms share the space.", "Our own script averages the atoms' charges, and gives any maximum of the density on a bond between two like atoms of a non-metal or metalloid to those atoms.", "The values leave out spin–orbit coupling."], "caution": "The crystal's structure or ground state is in some doubt; see the notes after the results.", "structure": {"cell": {"a": 3.105, "b": 10.361, "c": 10.426}, "sites": [["Hf", "8f", 0, 0.3684, 0.0727], ["Zr", "4c", 0, 0.1151, 0.25], ["N", "4a", 0, 0, 0], ["N", "4c", 0, 0.4726, 0.25], ["N", "8f", 0, 0.27, 0.6205]], "relaxed_in": "r²SCAN", "starting_structure": "a calculated one from the Open Quantum Materials Database"}, "values": {"mean_charges_e": {"Hf": 2.4, "Zr": 2.35, "N": -1.79}, "charges_of_unlike_sites_e": {"N1": -1.81, "N2": -1.75, "N3": -1.79}, "mean_basin_volumes_Å3": {"Hf": 10.2, "Zr": 11.0, "N": 13.1}}, "ground_state": {"method": "r²SCAN", "program": "our DFT code", "energy_above_hull_meV_per_atom": 0, "magnetic_order": "none"}, "notes_on_the_results": {"notes": ["The remaining notes are on the crystal's structure and ground state.", "In r²SCAN, a gap as narrow as this crystal's is often half the real one, or less."]}, "run_times": {"this_property": ["Our DFT code, r²SCAN single point with Bader charges (14 atoms, 240 k-points): 14 s on 4 vCPUs (AMD EPYC)."]}}